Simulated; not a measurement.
{"formula": "EuMn2GeN", "space_group": "Cmcm", "property": "Mössbauer parameters", "of": {"nucleus": "151Eu"}, "method": {"name": "r²SCAN", "program": "dft", "known_error": "In our tests its isomer shifts missed 26 measured ones by 1.3 mm/s on average, of a range of 14."}, "notes": ["The parameters are for atoms at rest. Velocities are for the γ ray of 21.54 keV. The coupling is eQVzz, for the ground level's tabulated quadrupole moment Q of +903 mb (Stone, IAEA, INDC(NDS)-0833, 2021).", "The isomer shift is against EuF₃, from the density at the nucleus by a straight line that is fitted to the measured shifts of 26 sites. It spreads the shifts of Eu(II) about half as widely again as they are measured. For Eu(III) it has held only in oxides and a fluoride. Beside Cl and Br, r²SCAN left that ion partly divalent, and its shift 4 mm/s too low. We haven't compared this nucleus's calculated couplings with measured ones.", "Spin–orbit coupling is left out, which can move the gradients at and beside Eu. In our tests it moved some heavy elements' by next to nothing, and Bi's in Bi₂Se₃ by over half.", "The gradients are those of the magnetic state, whose order, uneven filling of the orbitals or slight distortion can give a site a gradient or an asymmetry that the structure's symmetry forbids.", "In a metal, Eu that is really trivalent or of intermediate valence can come out too nearly divalent, with a shift that is several mm/s too low.", "A range runs over a site's atoms, which the magnetic state makes differ.", "The remaining notes are on the crystal's structure and ground state.", "r²SCAN puts Eu's filled 4f levels too high, which narrows the gap of a compound of divalent Eu or closes it, and its volume can be 5% too small. It also binds trivalent Eu too weakly, by about 0.6 eV for each Eu atom beyond its usual error, in our test against measurement.", "r²SCAN can give a metal moments that are too large, or that the real one lacks, and can choose the wrong order.", "r²SCAN's large moments on Mn made several metals' volumes over 5% too large in our tests."], "caution": "The crystal's structure or ground state is in some doubt; see the notes after the results.", "values": {"sites": {"Eu": {"isomer_shift_mm_per_s": -7.0, "quadrupole_coupling_mm_per_s": {"from": 9.32, "to": 9.81}, "Vzz_1e21_V_per_m2": {"from": 7.42, "to": 7.8}, "asymmetry": {"from": 0.33, "to": 0.66}, "Vzz_axis": "along b"}}}, "structure": {"cell": {"a": 3.741, "b": 11.432, "c": 7.456}, "sites": [["Eu", "4c", 0, 0.46, 0.25], ["Mn", "8f", 0, 0.1612, 0.0509], ["Ge", "4c", 0, 0.7342, 0.25], ["N", "4a", 0, 0, 0]], "relaxed_in": "r²SCAN", "starting_structure": "a guess, made by putting other elements into another crystal's structure, and relaxing or resizing it with learned potentials"}, "ground_state": {"method": "r²SCAN", "program": "dft", "energy_above_hull_meV_per_atom": 0, "magnetic_order": "ferrimagnetic"}, "notes_on_the_results": {"notes": ["No hyperfine field is given, since in our tests at Eu and Gd its contact part was 3 to 8 times the whole measured field.", "The remaining notes are on the crystal's structure and ground state.", "In its magnetic order, a distortion shifts atoms by up to 0.03 Å, which is averaged out in the structure that is given."]}, "run_times": {"this_property": ["r²SCAN single point with electric field gradients, 2 runs (10 atoms, spin-polarised): 3.6 min (1,152 k-points) and 7.0 min (2,400 k-points) on 16 vCPUs (Intel Xeon)."]}}